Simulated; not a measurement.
{"title": "HF splitting its H–F bond over InF₂ and O, with H₂O as the proton's relay, on fluorinated bixbyite In₂O₃(111), with 3.4 bridging F per nm²", "sort": "a cation's further halogenation", "process": "chemical etching, by neutral molecules or atoms in a vacuum, with no ions, light or solvent", "equation": "*InF₂ + *O + HF(g) + H₂O(g) → *InF₂–F + *O–H + H₂O(g)", "notation": "A star marks an atom that is bound to the rest of the solid, a dot a dangling bond, and (g) one molecule or atom in the gas. A cation is written with every halogen that touches it, shared ones included, and without its other anions, so that isn't its valence.", "surface": "fluorinated bixbyite In₂O₃(111), with 3.4 bridging F per nm².", "molecules": ["HF, hydrogen fluoride", "H₂O, water"], "series": [{"series": "A molecule parts over two of the surface's atoms (the etchant: HF; the surface: fluorinated bixbyite In₂O₃(111), with 3.4 bridging F per nm²; the site: 1; the cation's halogens: F₂; the atoms to which its halves are drawn: In and O)", "what_changes": "the proton's relay", "here": "H₂O"}, {"series": "A molecule parts over two of the surface's atoms (the etchant: HF; the proton's relay: H₂O; the cation's halogens: F₂; the atoms to which its halves are drawn: a cation and O)", "what_changes": "the surface and its site", "here": "fluorinated bixbyite In₂O₃(111), with 3.4 bridging F per nm²; site 1, In and O"}], "method": {"slab": "The slab was cut from the bulk crystal, with 3 trilayers, of which the lowest is held. Some of the top layer's O were each exchanged for two F, at places that were sought with the learned potential PET-MAD and ranked in r²SCAN+rVV10. Its back has the same ending, which is held too. For this record DFT relaxed all but the 43 held atoms of the slab's 126 (In₄₈O₆₆F₁₂), in a periodic cell of 14.32 by 14.32 Å at 120° (1.78 nm²) that is 25 Å high. The cell's sides and the held atoms' places were set beforehand, with our DFT code, another plane-wave PAW code.", "dft": "Plane-wave PAW DFT in VASP 6.6.1, with a cutoff of 500 eV, the Γ point alone, Gaussian smearing of 0.01 eV and a dipole correction. Each gas is one molecule in a box, at the same cutoff. The PAW datasets are VASP's F_GW_new, H_GW, In_d and O_GW_new, whose projectors are applied in real space on slabs. Structures were converged on r²SCAN+rVV10's own forces, to 0.03 eV/Å unless a doubt says otherwise, by our optimiser, in which a learned potential only chooses the next point. Each energy is then a single point from a fresh start, with its total moment held at a whole number. Where a closed shell on a slab had orbitals that polarise easily, or a narrow gap, a start with opposed moments was tried too, and a triplet if that won, if the gap was narrow or, in r²SCAN+rVV10, if one atom had filled and empty levels close together. A molecule with a small gap was tried at other total moments. Other methods began from r²SCAN+rVV10's moments, and on a slab kept an open shell's total. The lowest state is given, and that search can miss a lower one. The values in HSE06-D3(BJ), rev-vdW-DF2 and RPBE are such single points on r²SCAN+rVV10's structures, and not those methods' own minima or saddles. RPBE has no dispersion term, so can put a state that dispersion binds, as it does a large adsorbed molecule, far too high. Short launches in RPBE start each run, seed its spins, and print the charges of r²SCAN+rVV10's orbitals, which they then hold still. Their energies and forces, of which VASP can warn, aren't used. HSE06's exact exchange is on VASP's coarser grid (PRECFOCK = Fast), which by an estimate puts about 1% of such cases off by 0.02 to 0.05 eV, or over 10% of a small value.", "search": "Paths were searched with the potential PET-MAD (PET-MAD-S 1.6, learned from r²SCAN without spin), with D3(BJ) added. From 4 choices of reacting atoms it relaxed 173 poses with the bonds half made, tried to climb from 26 of them to saddles, and drove the bonds from 16 other starts, and found 18 paths, repeats included. One of the lowest paths was then tried in DFT. A lower path, or another reaction altogether, may exist. Any barrier between the gas and the path's start wasn't searched for in DFT. Beside those counts, a second search from 32 new starts, with another learned potential, offered DFT one further path. The lowest product was also sought by a second search, from new starts.", "zero_point_terms": "They are harmonic, from the vibrations of 14 atoms at and around the reacting bonds, with all the others held. DFT's are from central differences of 0.03 Å, which soften the turning of an X–H, so that a free H₂'s or HF's reads up to about 200i cm⁻¹. "}, "known_errors": ["This sort of step hasn't been checked against measurements. Where 17 saddles from the same search were set against experiments, mostly for small molecules on silicon and metals, r²SCAN+rVV10's energy from the gas was off by 0.38 eV on average (70% of their mean size), and too low in 16. These checks, and any counts of repeated searches, are from calculations in our DFT code, another code. The quickest 26 of 28 steps that were searched afresh in both codes had the same sort of outcome, though in one a search found only a part of the path. Their r²SCAN+rVV10 barriers and other energies differed by a mean 0.018 eV (under 2%), and by at most 0.05 eV but for two reaction energies (0.13 and 0.28 eV), whose searches probably found different products. The other 2 weren't compared.", "In a random 44 steps with a whole barrier, a harder search from another seed moved that by a mean 0.04 eV (3%), and lowered no highest saddle by over 0.05 eV, but in two it found only a barrier 0.3 or 0.5 eV (5 or 48%) higher. Of eight with a partial or stray path, it lowered one by 1.05 eV (75% of those barriers' mean). Of 11 with no barrier, it gave a saddle in one. ", "Energies are electronic ones, extrapolated to no smearing, with no zero-point, thermal or entropy terms and no spin–orbit coupling. They hold for this slab and coverage, and the slab's size wasn't varied for this case."], "reacting_bonds": {"mechanism_searched": "The molecule's F goes to In. Its H goes to O. The proton goes by way of H₂O, which takes it and gives up one of its own.", "site_and_mechanism": "over two bonded atoms", "bonds_to_form": ["In109–F127", "O129–H128", "O119–H130"], "bonds_to_break": ["F127–H128", "O129–H130"], "bonds_free_to_break_or_stay": ["In109–O119"]}, "outcome": "No barrier was found along this path. DFT followed it downhill to the reacted state. It starts 0.75 eV below the reactants apart, with the gas's nearest atom 2.9 Å from one of the surface's. The gas can also stay whole, as the adsorbed complex, and the barrier from that is unknown. The step's largest rise is from the path's end to the products apart.", "values": [{"quantity": "barrier from the path's start to its end", "definition": "No saddle was found, in r²SCAN+rVV10. The other methods didn't test that.", "eV": {"r²SCAN+rVV10": 0.0}}, {"quantity": "largest rise", "definition": "Each method's own largest rise from one state to a later one, between the reactants and the products, among the states that it calculated. In r²SCAN+rVV10 it's from the path's end to the products apart.", "eV": {"r²SCAN+rVV10": 0.63, "HSE06-D3(BJ)": 0.57, "rev-vdW-DF2": 0.58, "RPBE": 0.35}, "agreement": "The slab's 3 methods with dispersion span 0.06 eV, or 10% of r²SCAN+rVV10's value.", "zero_point_term_to_add_eV": {"r²SCAN+rVV10": -0.09}}, {"quantity": "adsorption energy", "definition": "The energy of the adsorbed complex less that of the reactants apart. It's negative where the gas binds, before it reacts. Only places near the reacting sites were searched.", "eV": {"r²SCAN+rVV10": -1.76, "HSE06-D3(BJ)": -1.59, "rev-vdW-DF2": -1.45, "RPBE": -0.61}, "agreement": "The slab's 3 methods with dispersion agree on the sign, and span 0.31 eV, or 18% of r²SCAN+rVV10's value. RPBE, without dispersion, has the same sign as r²SCAN+rVV10.", "zero_point_term_to_add_eV": {"r²SCAN+rVV10": 0.17}}, {"quantity": "reaction energy", "definition": "The energy of the products apart less that of the reactants apart. It's negative where the step releases energy. The surface after was relaxed from this path's end, and may not be in its lowest form.", "eV": {"r²SCAN+rVV10": -1.12, "HSE06-D3(BJ)": -1.02, "rev-vdW-DF2": -0.85, "RPBE": -0.43}, "agreement": "The slab's 3 methods with dispersion agree on the sign, and span 0.27 eV, or 24% of r²SCAN+rVV10's value. RPBE, without dispersion, has the same sign as r²SCAN+rVV10.", "zero_point_term_to_add_eV": {"r²SCAN+rVV10": 0.11}}, {"quantity": "reaction energy before anything leaves", "definition": "The energy of the path's end less that of the reactants apart.", "eV": {"r²SCAN+rVV10": -1.75, "HSE06-D3(BJ)": -1.59, "rev-vdW-DF2": -1.43, "RPBE": -0.78}, "agreement": "The slab's 3 methods with dispersion agree on the sign, and span 0.32 eV, or 18% of r²SCAN+rVV10's value. RPBE, without dispersion, has the same sign as r²SCAN+rVV10.", "zero_point_term_to_add_eV": {"r²SCAN+rVV10": 0.2}}, {"quantity": "desorption energy of what leaves", "definition": "The energy of the products apart less that of the path's end. It includes the surface's relaxation afterwards, and no barrier to it was searched for.", "eV": {"r²SCAN+rVV10": 0.63, "HSE06-D3(BJ)": 0.57, "rev-vdW-DF2": 0.58, "RPBE": 0.35}, "agreement": "The slab's 3 methods with dispersion agree on the sign, and span 0.06 eV, or 10% of r²SCAN+rVV10's value. RPBE, without dispersion, has the same sign as r²SCAN+rVV10.", "zero_point_term_to_add_eV": {"r²SCAN+rVV10": -0.09}}], "notes": ["A separate search over sites and conformers found no product of this equation alone that lies more than 0.05 eV below this path's."], "states": {"about": "All of these are r²SCAN+rVV10's, unless a key names another method. An atom's number is its place in the cell, and a bonded neighbour is any atom within about 1.3 times the sum of the covalent radii, which at a saddle can be a mere contact. Energies count from the surface before the step, with any arriving gas far away. Stiff vibrations are the harmonic ones above 1300 cm⁻¹, of the atoms around the reacting bonds alone. A slab's gap and edges are those of the whole thin slab at its k-points, surface states and underside included, so they aren't the material's own. Where a molecule has no bound empty level, its LUMO is a state of its box. The dipole is the whole cell's, and is positive where its positive end is on top. Bader's charges are from VASP's smooth valence density, in basins that critic2 found, and in tests lay up to 0.23 e from those of our DFT code (about 6% of Si's, and 10% of H's). ", "in_order": [{"state": "the surface before the step", "is": "a minimum", "lengths_Å": {"In109–O119": 2.15}, "bonded_neighbours_Å": {"In109": "O87 2.09, O90 2.14, O119 2.15, O84 2.28, F125 2.21, F121 2.29", "O119": "In99 2.11, In107 2.13, In109 2.15"}, "bader_charges_e": {"In109": 1.99, "O119": -1.22}, "gap_eV": {"r²SCAN+rVV10": 1.73, "HSE06-D3(BJ)": 2.7}, "band_edges_from_the_vacuum_eV": {"r²SCAN+rVV10": {"highest_filled": -7.26, "lowest_empty": -5.52}, "HSE06-D3(BJ)": {"highest_filled": -7.98, "lowest_empty": -5.27}}, "dipole_e_Å": -0.01}, {"state": "the first arriving gas", "is": "a molecule of HF", "lengths_Å": {"F127–H128": 0.92}, "stiff_vibrations_per_cm": [4055], "bonded_neighbours_Å": {"F127": "H128 0.92", "H128": "F127 0.92"}, "bader_charges_e": {"F127": -0.77, "H128": 0.77}, "homo_lumo_gap_eV": {"r²SCAN+rVV10": 9.72, "HSE06-D3(BJ)": 10.73}}, {"state": "the second arriving gas", "is": "a molecule of H₂O", "lengths_Å": {"O129–H130": 0.96}, "stiff_vibrations_per_cm": [1629, 3778, 3882], "bonded_neighbours_Å": {"O129": "H130 0.96, H131 0.96", "H130": "O129 0.96"}, "bader_charges_e": {"O129": -1.25, "H130": 0.62}, "homo_lumo_gap_eV": {"r²SCAN+rVV10": 7.19, "HSE06-D3(BJ)": 7.95}}, {"state": "the adsorbed complex", "is": "a minimum off the path, the lowest that was found with the gas whole, which may lie at another site", "energy_eV": -1.76, "lengths_Å": {"O129–H128": 1.58, "F127–H128": 0.97, "O129–H130": 1.06, "O129–In105": 2.31, "F127–In107": 2.38}, "stiff_vibrations_per_cm": [1552, 2155, 3058, 3794], "bonded_neighbours_Å": {"In105": "O113 2.11, O87 2.14, O116 2.16, O78 2.18, O95 2.31, O129 2.31", "In107": "O119 2.13, O117 2.14, O116 2.15, O81 2.16, O87 2.40, F127 2.38", "F127": "H128 0.97, In107 2.38", "H128": "F127 0.97", "O129": "H131 0.96, H130 1.06, In105 2.31", "H130": "O129 1.06"}, "bader_charges_e": {"In105": 1.95, "In107": 1.95, "F127": -0.81, "H128": 0.78, "O129": -1.32, "H130": 0.71, "sum over the atoms from the gas": 0.02}, "gap_eV": {"r²SCAN+rVV10": 1.75, "HSE06-D3(BJ)": 2.72}, "dipole_e_Å": 0.18, "other_bonds_since_the_reactants": "In105–O129 and In107–F127 formed, and In105–F125 parted"}, {"state": "the path's start", "is": "no minimum, but the point from which DFT's free relaxation began, as the potential's search placed it", "energy_eV": -0.75, "lengths_Å": {"In109–F127": 3.35, "O129–H128": 1.62, "O119–H130": 2.9, "F127–H128": 0.95, "O129–H130": 0.96, "In109–O119": 2.17}}, {"state": "the path's end", "is": "a minimum", "energy_eV": -1.75, "lengths_Å": {"In109–F127": 2.01, "O129–H128": 0.99, "O119–H130": 1.01, "F127–H128": 1.62, "O129–H130": 1.6, "In109–O119": 2.5}, "stiff_vibrations_per_cm": [1625, 2916, 3323, 3832], "bonded_neighbours_Å": {"In109": "F127 2.01, F125 2.29, F121 2.51, O87 2.10, O90 2.14, O84 2.34, O119 2.50", "O119": "H130 1.01, In107 2.15, In99 2.17, In109 2.50", "F127": "In109 2.01", "H128": "O129 0.99", "O129": "H131 0.96, H128 0.99", "H130": "O119 1.01"}, "bader_charges_e": {"In109": 2.03, "O119": -1.33, "F127": -0.74, "H128": 0.7, "O129": -1.29, "H130": 0.69}, "gap_eV": {"r²SCAN+rVV10": 1.75, "HSE06-D3(BJ)": 2.72}, "dipole_e_Å": 0.02}, {"state": "the surface after the step", "is": "a minimum", "lengths_Å": {"In109–F127": 2.02, "O119–H130": 1.0, "In109–O119": 2.84}, "stiff_vibrations_per_cm": [3128], "bonded_neighbours_Å": {"In109": "F127 2.02, F125 2.26, F121 2.38, O90 2.09, O87 2.10, O84 2.32", "O119": "H130 1.00, In107 2.12, In99 2.13", "F127": "In109 2.02", "H130": "O119 1.00"}, "bader_charges_e": {"In109": 2.01, "O119": -1.32, "F127": -0.73, "H130": 0.69}, "gap_eV": {"r²SCAN+rVV10": 1.75, "HSE06-D3(BJ)": 2.72}, "band_edges_from_the_vacuum_eV": {"r²SCAN+rVV10": {"highest_filled": -7.45, "lowest_empty": -5.7}, "HSE06-D3(BJ)": {"highest_filled": -8.17, "lowest_empty": -5.45}}, "dipole_e_Å": -0.21}, {"state": "the leaving gas", "is": "a molecule of H₂O", "lengths_Å": {"O129–H128": 0.96}, "stiff_vibrations_per_cm": [1638, 3787, 3891], "bonded_neighbours_Å": {"H128": "O129 0.96", "O129": "H131 0.96, H128 0.96"}, "bader_charges_e": {"H128": 0.63, "O129": -1.25}, "homo_lumo_gap_eV": {"r²SCAN+rVV10": 7.19, "HSE06-D3(BJ)": 7.96}}]}, "structures": {"about": "Positions in Å of the reacting groups and the atoms that hold them, with the vacuum along +z. The minima and saddles are r²SCAN+rVV10's. The slab is periodic in its plane, so two bonded atoms may be printed a cell apart.", "the path's start": "O84 1.68 0.98 12.34; O87 3.33 4.05 12.52; O90 0.27 3.92 12.56; In99 3.50 -0.05 13.12; In107 5.24 3.16 13.49; In109 1.90 2.92 13.58; O119 3.69 1.82 14.10; F121 0.02 1.88 14.35; F125 2.18 4.81 14.68; F127 1.97 2.34 16.88; H128 2.81 1.94 17.08; O129 4.25 1.26 17.44; H130 4.58 0.79 16.67; H131 4.92 1.92 17.64", "the path's end": "O84 1.72 1.04 12.44; O87 3.36 4.00 12.62; O90 0.27 3.94 12.56; In99 3.49 -0.12 13.09; In107 5.36 3.26 13.45; In109 1.84 3.02 13.69; O119 3.95 1.75 14.07; F121 -0.29 1.84 14.29; F125 2.10 5.10 14.63; F127 1.81 2.52 15.63; H128 2.92 1.69 16.48; O129 3.75 1.16 16.58; H130 4.05 1.52 15.05; H131 4.26 1.57 17.29"}, "run_times": ["search for the step's paths with the learned potential PET-MAD and D3(BJ) (131 atoms): 5,060 s on 16 vCPUs (AMD EPYC).", "starts for a second search with the learned potential PET-MAD and D3(BJ) (131 atoms): 422 s on 8 vCPUs (AMD EPYC).", "searches for saddles and their ends with a learned potential, and not DFT (131 atoms): 126 s on one shared H100.", "single points on a second search's paths with the learned potential PET-MAD and D3(BJ) (131 atoms): 180 s on 4 vCPUs (AMD EPYC).", "r²SCAN+rVV10 relaxation in VASP, with the learned potential PET-MAD choosing the steps, 10 runs (126 to 131 atoms): 747 to 7,975 s each on 32 vCPUs (AMD EPYC, Intel Xeon).", "r²SCAN+rVV10 single point in VASP, after a rough start in RPBE, 12 runs (126 to 131 atoms): 412 to 964 s each on 32 vCPUs (AMD EPYC, Intel Xeon).", "r²SCAN+rVV10 relaxation of a molecule in VASP, with the learned potential PET-MAD choosing the steps, 3 runs (2 to 3 atoms): 79 to 112 s each on 8 vCPUs (AMD EPYC).", "r²SCAN+rVV10 single point of a molecule in VASP, after a rough start in RPBE, 3 runs (2 to 3 atoms): 89 to 94 s each on 8 vCPUs (AMD EPYC).", "r²SCAN+rVV10 search for saddles and their ends in VASP, with the learned potential PET-MAD choosing the steps (131 atoms): 29,130 s on 32 vCPUs (AMD EPYC).", "search for the lowest product with the learned potential PET-MAD and D3(BJ), 2 runs (128 to 131 atoms): 534 to 599 s each on 16 vCPUs (AMD EPYC, Intel Xeon).", "first guesses at the step's saddles with the learned potential PET-MAD and D3(BJ) (128 atoms): 463 s on 16 vCPUs (AMD EPYC).", "relaxations with a learned potential, and not DFT (128 atoms): 39 s on one shared H100.", "checks of the proposed structures with the learned potential PET-MAD and D3(BJ) (128 atoms): 19 s on 8 vCPUs (AMD EPYC).", "rev-vdW-DF2 single point of a molecule in VASP, after a rough start in RPBE, 3 runs (2 to 3 atoms): 34 to 52 s each on 8 vCPUs (AMD EPYC, Intel Xeon).", "RPBE single point of a molecule in VASP, after a rough start in RPBE, 3 runs (2 to 3 atoms): 19 to 20 s each on 8 vCPUs (AMD EPYC, Intel Xeon).", "HSE06-D3(BJ) single point of a molecule in VASP, after a rough start in RPBE, 3 runs (2 to 3 atoms): 25 to 30 s each on 8 vCPUs (AMD EPYC, Intel Xeon).", "rev-vdW-DF2 single point in VASP, after a rough start in RPBE, 4 runs (126 to 131 atoms): 506 to 769 s each on 16 vCPUs (AMD EPYC).", "RPBE single point in VASP, after a rough start in RPBE, 4 runs (126 to 131 atoms): 395 to 577 s each on 16 vCPUs (AMD EPYC, Intel Xeon).", "HSE06-D3(BJ) single point in VASP, after a rough start in RPBE, 4 runs (126 to 131 atoms): 1,670 to 2,401 s each on 32 vCPUs (AMD EPYC, Intel Xeon).", "r²SCAN+rVV10 force constants by finite differences in VASP, 4 runs (126 to 131 atoms): 9,965 to 20,367 s each on 32 vCPUs (AMD EPYC, Intel Xeon).", "r²SCAN+rVV10 force constants by finite differences in VASP, 3 runs (2 to 3 atoms): 263 to 634 s each on 8 vCPUs (AMD EPYC, Intel Xeon)."]}